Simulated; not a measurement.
{"property": "binding energies and charge levels of a defect pair", "host": "bixbyite In₂O₃", "formula": "In2O3", "space_group": "Ia-3", "defect": "Hf on a site of In next to W on a site of In", "symbol": "Hf_In–W_In", "method": "The defects' values and the gaps are calculated by DFT, and not measured. The main ones are the hybrid HSE06's, with PBE0's and r²SCAN's beside them where those were obtained. The program is the DFT code, a plane-wave PAW code, at 420 eV, with one mean-value k-point in each supercell. In every functional the cell is held at r²SCAN's lattice, and the host's sites and the distances between them are r²SCAN's. At each charge r²SCAN relaxed many starts in the small cell (sites, bonds made or broken, spins and random moves), and the best of those in the main cell. HSE06 then relaxed the best few at the charges that might be stable, with further starts where a carrier might settle on one atom. PBE0, whose gap is wider, relaxed HSE06's lowest states again. Charged cells have Kumagai and Oba's correction (Phys. Rev. B 89, 195205), by our own code, with the static permittivity. Band edges are the perfect crystal's in the same functional, a hybrid's from a coarse mesh plus r²SCAN's change to a fine one, and they aren't shifted to the measured gap. As a check of the size, r²SCAN's lowest structures were relaxed again in the large cell. There is no spin–orbit coupling, dispersion term or vibrational energy. Each run's spin is collinear and fixed. Open shells with no net spin were tried only on dangling bonds in a covalent crystal, or where some moments had turned over by themselves. Holes on separate anions were mostly tried only with parallel spins, so their net spin is undecided.", "known_error": "Against 60 measured levels of pairs, most of them in Si and none a deep one in an oxide, this method's HSE06 missed by 0.09 eV on average and by at most 0.42, so close levels or spins may be in the wrong order, and 14 of the 60 came out metastable or at or beyond a band's edge. Against 18 measured binding energies HSE06 missed by 0.21 eV on average and by at most 0.74, nearly always binding too strongly. Other functionals' values weren't checked against measurements. Levels in wide-gap oxides and nitrides are probably less sure, since they move with the share of exact exchange. The large cell moved about 95% of r²SCAN's levels and bindings by 0.09 eV or less, though it tends to move a layered host's further. Searching 61 defects again, with three times the random moves, found a lower state in HSE06 for 5 of them, by 0.2 to 0.5 eV, and at 7 of 183 stable charges.", "definitions": "The two parts are nearest neighbours of their kinds of site, and an interstitial lies beside its partner or on an atom beside it. A binding energy is the separate parts' energy less the pair's, so it's positive where they attract. At a fixed charge the parts share it in the cheapest way that their counted states allow, which may leave a hole (h⁺) or an electron (e⁻) to the crystal. At a given Fermi level each has its own stable charge, and electrons come and go at that level. A neutral defect is the lowest of its neutral state and its charged ones with their carriers given to the crystal, at the band's edge or self-trapped. Each charge has the lowest sites, shape and spin that were found for it, so a level may join states on unlike sites. Levels are thermodynamic. Stable charges, structures and unlabelled values are HSE06's. A level at or just beyond an edge is of a localised state, and may lie inside the real gap, above all where HSE06's is too narrow. Another functional's values are for the same charges, from its own valence band, and may lie outside its own gap. They're left out where no such state was obtained in it, or its lowest isn't counted. A state isn't counted if a carrier has over 30% of its weight spread on the far half of the atoms, so shallow, hydrogen-like levels are missing, and such a donor or acceptor shows as charged across the gap. Nor is one in which the host breaks down at an extreme charge, by joining its anions with more holes than the parts bring or by further atoms leaving their sites, though most that have a milder charge's shape do count, as do most pairs with v_O at +2. Such states weren't searched in full. A state's energy is its cell's less the perfect cell's, with its electrons exchanged at the valence band's top and no reservoir for its atoms. Its nearest atoms are in Å from its middle. An atom's moment is the spin in its share of the cell, which can be a neighbour's dangling bond's. A small v is a vacancy.", "notes_with_values_in_HSE06_unless_they_name_another_method": ["Some of these results are doubtful; see the notes after them."], "band_gap_eV": {"HSE06": 2.6, "PBE0": 3.3, "r2SCAN": 1.66}, "binding_energies": {"at_fixed_charge": [{"reaction": "Hf_In(+1) + W_In(+3) → Hf_In–W_In(+4)", "binding_eV": {"HSE06": -0.93, "PBE0": -0.93, "r2SCAN": -0.93, "r2SCAN_in_the_large_cell": -0.93}}, {"reaction": "Hf_In(+1) + W_In(+3) + e⁻ → Hf_In–W_In(+3)", "binding_eV": {"HSE06": -0.51}}], "by_fermi_level_in_HSE06": [{"fermi_level": "the host's own trapped hole's", "reaction": "Hf_In(+1) + W_In(+3) → Hf_In–W_In(+4)", "binding_eV": {"HSE06": -0.93}}, {"fermi_level": "mid-gap", "reaction": "Hf_In(+1) + W_In(+3) → Hf_In–W_In(+4)", "binding_eV": {"HSE06": -0.93}}, {"fermi_level": "the conduction band's bottom", "reaction": "Hf_In(+1) + W_In(+3) + e⁻ → Hf_In–W_In(+3)", "binding_eV": {"HSE06": -0.51}}], "between_neutral_defects_in_HSE06": {"binding_eV": {"HSE06": -0.51}, "with_their_carriers_in_the_crystal": ["Hf_In–W_In(+3)", "Hf_In(+1)", "W_In(+3)"]}, "further_apart_in_r2SCAN": {"charge": 4, "about": "Some pairings beyond nearest neighbours, on the nearest pair's kinds of site, each relaxed once at its spin, with no search. A negative energy means that it's bound more strongly.", "pairings": [{"sites_apart_Å": 5.08, "energy_above_the_nearest_pair_eV": {"r2SCAN": -0.1}}, {"sites_apart_Å": 5.13, "energy_above_the_nearest_pair_eV": {"r2SCAN": -0.15}}, {"sites_apart_Å": 5.13, "energy_above_the_nearest_pair_eV": {"r2SCAN": -0.13}}]}}, "stable_charges_in_HSE06": [4, 3], "charge_transition_levels": [{"transition": "(+4/+3)", "above_valence_band_eV": {"HSE06": 2.18, "PBE0": 2.56, "r2SCAN": 1.57}, "below_conduction_band_in_HSE06_eV": 0.42}], "parts_alone": {"Hf_In": {"stable_charges_in_HSE06": [1], "charge_transition_levels": []}, "W_In": {"stable_charges_in_HSE06": [3], "charge_transition_levels": [], "levels_at_or_just_beyond_an_edge_in_HSE06": [{"transition": "(+3/+2)", "above_valence_band_eV": {"HSE06": 2.62, "PBE0": 3.0, "r2SCAN": 1.94}, "below_conduction_band_in_HSE06_eV": -0.01, "below_conduction_band_in_PBE0_eV": 0.31}]}}, "states": [{"method": "HSE06", "charge": 4, "stable_for_fermi_levels_eV": [0.0, 2.18], "net_spin_μB": 0, "structure": "One W lies on a 6-fold site of In, with 6 O at 1.85 to 2.10 Å. One Hf lies on a 6-fold site of In, with 6 O at 2.04 to 2.23 Å. Those two atoms are 3.87 Å apart.", "energy_eV": {"HSE06": -14919.051}, "of_which_Kumagai_Oba_correction_eV": 2.585, "nearest_atoms": ["W 1.44 1.27 -0.17", "Hf -1.44 -1.27 0.17", "O 0.62 2.23 1.17", "O 2.28 0.31 1.17", "O 2.60 2.61 -0.74", "O 0.24 -0.10 -0.70", "O 0.10 -2.15 1.17", "O -2.15 0.02 1.63", "O -2.08 -2.50 -1.37", "O 0.12 2.37 -1.39", "O -2.60 -2.64 1.28", "O 2.75 0.16 -1.39", "O -2.51 0.15 -1.05"]}, {"method": "HSE06", "charge": 3, "stable_for_fermi_levels_eV": [2.18, 2.6], "net_spin_μB": 1, "structure": "One W lies on a 6-fold site of In, with 6 O at 1.85 to 2.09 Å. One Hf lies on a 6-fold site of In, with 6 O at 2.06 to 2.16 Å. Those two atoms are 3.86 Å apart. Its largest moments, in μB, are 0.73 on W.", "energy_eV": {"HSE06": -14916.87}, "of_which_Kumagai_Oba_correction_eV": 1.538, "nearest_atoms": ["W -1.43 -1.28 0.20", "Hf 1.43 1.28 -0.20", "O 0.02 -2.02 1.05", "O -2.07 -2.44 -1.27", "O -2.11 -0.05 1.59", "O -2.58 -2.57 1.26", "O 0.53 2.36 1.31", "O 2.35 0.21 1.31", "O 2.71 2.76 -0.89", "O 0.08 -0.27 -0.83", "O -2.55 0.06 -0.94", "O 0.04 2.41 -1.39", "O 2.79 0.11 -1.39"]}], "search": {"charges_tried": [2, 3, 4, 5], "r2SCAN_relaxations_in_the_small_cell": 208, "r2SCAN_relaxations_in_the_main_cell": 12, "HSE06_relaxations": 4}, "host_crystal": {"lattice": "relaxed in r²SCAN", "primitive_cell_Å": ["5.0785 5.0785 5.0785", "5.0785 -5.0785 -5.0785", "-5.0785 5.0785 -5.0785"], "atoms_Å": ["In 0.0000 0.0000 0.0000", "In 0.0000 5.0785 0.0000", "In 0.0000 0.0000 -5.0785", "In 5.0785 0.0000 0.0000", "In -2.1945 5.0785 -2.5393", "In 7.2731 0.0000 -2.5393", "In 2.1945 0.0000 -2.5393", "In 2.8840 5.0785 -2.5393", "In 2.5393 2.8840 0.0000", "In 2.5393 2.1945 -5.0785", "In 7.6178 2.1945 0.0000", "In -2.5393 2.8840 -5.0785", "In 0.0000 2.5393 -7.2731", "In 5.0785 2.5393 2.1945", "In 5.0785 2.5393 -2.8840", "In 0.0000 2.5393 -2.1945", "O 0.9685 1.4232 -3.7361", "O 4.1100 3.6553 -1.3424", "O -0.9685 3.6553 -3.7361", "O 6.0471 1.4232 -1.3424", "O 0.9685 8.7339 -1.3424", "O 4.1100 -3.6553 -3.7361", "O -0.9685 6.5017 -1.3424", "O 6.0471 -1.4232 -3.7361", "O 1.3424 6.0471 -3.6553", "O 3.7361 -0.9685 -1.4232", "O 1.3424 4.1100 -1.4232", "O 3.7361 0.9685 -3.6553", "O 3.7361 6.0471 3.6553", "O 1.3424 -0.9685 -8.7339", "O 3.7361 4.1100 1.4232", "O 1.3424 0.9685 -6.5017", "O 1.4232 6.4210 0.9685", "O 3.6553 -1.3424 -6.0471", "O 3.6553 6.4210 -0.9685", "O 1.4232 -1.3424 -4.1100", "O 3.6553 3.7361 -4.1100", "O 1.4232 1.3424 -0.9685", "O 1.4232 3.7361 -6.0471", "O 3.6553 1.3424 0.9685"], "static_permittivity_in_r2SCAN_xx_yy_zz": [10.5, 10.5, 10.5], "supercells": {"small": {"atoms": 80, "nearest_image_Å": 10.2}, "main": {"atoms": 160, "nearest_image_Å": 14.4, "matrix": [[-1, 1, 0], [-1, -1, -2], [-1, -2, -1]], "k_point": [-0.02, 0.52, -0.25]}, "large": {"atoms": 320, "nearest_image_Å": 17.6}}}, "notes_on_the_results": {"notes_with_values_in_HSE06_unless_they_name_another_method": ["Hf_In–W_In(+4) has a charge correction of 2.6 eV, so its energy is less sure.", "In HSE06 the host traps a hole by itself, 0.11 eV from the band's edge, so a further one that a defect holds no more than 0.05 eV deeper isn't counted."]}, "run_times": ["search of many r²SCAN relaxations, four at a time, in the small cell, 8 runs (80 atoms): 310 to 3,166 s each on 16 vCPUs (AMD EPYC).", "r²SCAN relaxation, in the main cell, 17 runs: 64 to 396 s each on 8 vCPUs (AMD EPYC).", "HSE06 band edges, in the primitive cell (40 atoms): 15 s on 32 vCPUs (AMD EPYC).", "r²SCAN band edges, in the primitive cell, 2 runs (40 atoms): 7 to 12 s each on 32 vCPUs (AMD EPYC).", "HSE06 relaxation, in the main cell, 5 runs: 6 to 21 s each on one H100.", "r²SCAN relaxation, in the large cell: 54 s on 32 vCPUs (AMD EPYC).", "r²SCAN relaxation, in the large cell, 2 runs: 8 to 21 s each on one H100.", "PBE0 relaxation, in the main cell, 3 runs: 7 to 12 s each on one H100.", "PBE0 band edges, in the primitive cell (40 atoms): 12 s on 32 vCPUs (AMD EPYC)."]}